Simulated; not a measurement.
{"material": "amorphous La₀.₈Y₀.₂O₁.₀₉N₀.₂₇ on monolayer MoSe₂", "family": "amorphous insulators on monolayer channels", "design": {"channel": "MoSe2", "host": "La", "guest": "Y", "share": 0.2, "nitrogen": 0.2}, "what": "one periodic stack of amorphous La₀.₈Y₀.₂O₁.₀₉N₀.₂₇ and monolayer MoSe₂, with two interfaces", "formula": "La36Mo12Y9H8N13O52Se24", "method": "A stack is periodic, with one perfect trigonal prismatic sheet of 12 formula units between the two faces of a film of the insulator. The film was melted and quenched alone by the learned potential PET-MAD, with every mass set to 25 u, and four hydrogens on each face, which extra anions balance (two H₂O in an oxide). Restraints kept it within 21 Å, the anions apart, and each hydrogen on an anion near its face. That potential, with D3's dispersion, laid the sheet on the film and set the stack's height. Then r²SCAN+rVV10 relaxed its atoms for up to about eight steps at Γ, and r²SCAN at one other k-point lined up the sheet and the film's middle by the potentials at their atoms. The insulator's edges are medians over 6 cells of the glass alone, which PET-MAD quenched and r²SCAN relaxed. They are from PBE0 with 1/ε∞ of exact exchange, in one snapshot of PET-MAD's zero-point and 300 K vibrations. The sheet is cut from the 2H crystal, as r²SCAN+rVV10 relaxes that. Its edges are the free sheet's in HSE06, each moved as spin–orbit coupling moves r²SCAN's. The code is our DFT code, but for the crystal, the spin–orbit shifts and the glass's ε∞, which are VASP's.", "check_against_measurements": {"summary": "This method failed its check, against 20 barriers for holes by photoemission on MoS₂ and WS₂ of one or more layers. A change of insulator was 1.31 eV off (root mean square), where 0.5 was allowed and predicting no change gives 1.28. The values were 1.0 eV off, and the worst, one each of TiO₂ and ZnO, 2.5 eV. Three changes of channel on silica were 0.95 eV off, against 0.57. Six conduction edges by internal photoemission were from 0.4 eV too low to 1.4 eV too high. These figures are from before hydrogen was tethered to the anions in the melt. The channel's gap, which the barrier for electrons subtracts, is unchecked, as are the density, the permittivity and the bonds.", "properties": {}}, "caveats": ["The barriers rest on the dipoles of the film's faces, which the potential and the assumed amount of hydrogen set, and the standard errors leave that out. The potential feels no long-range field, and nothing keeps a film unpolarised. So a stack's barriers are for the film's middle, between faces whose own can differ by 2 eV. An insulator that is grown on a sheet may meet it quite differently, and its screening of the sheet's gap isn't included.", "A stack has a gap if r²SCAN gives it over 0.3 eV at its one k-point. The others are averaged in, and the mean is unsound if they are the majority.", "By our own rule, a cell is partly crystallised if its cations' strongest Bragg peak is over half a perfect crystal's. Glassy ones have 0.15 to 0.4 of it, and some lie between.", "The hybrid's gaps of these glasses can miss those of real films by about 2 eV either way. Silica's is 9.9 eV against a measured 8.9 (Afanas'ev and Stesmans, 2000).", "The quick quench leaves defects in some films, such as molecules of water, or silicon with under four anions."], "this_stack": {"electron_barrier_ev": null, "hole_barrier_ev": null, "r2scan_gap_at_one_k_point_ev": 0.087}, "mean_of_all_stacks": {"electron_barrier_ev": null, "hole_barrier_ev": null, "percent_with_a_gap": 6.25}, "partly_crystallised": false, "strongest_bragg_peak_of_the_cations": 0.376, "closest_pair_across_without_hydrogen": {"atoms": "Se–N", "angstrom": 2.84}, "hydrogens_on_no_anion": 0, "oxygens_with_two_or_more_hydrogens": 0, "quench_ps": 15.9, "structure_from_learned_potential": {"lattice_angstrom": [[11.46, 0.0, 0.0], [-5.73, 9.924, 0.0], [0.0, 0.0, 25.705]], "sites_fractional": [["Mo", 0.1645, 0.6643, 0.063], ["Se", 0.8334, 0.3314, 0.9999], ["Se", 0.8299, 0.3288, 0.1273], ["Mo", 0.3341, 0.9978, 0.0608], ["Se", 0.9978, 0.6637, 0.9985], ["Se", 0.0001, 0.6659, 0.1276], ["Mo", 0.1665, 0.1669, 0.0616], ["Se", 0.8306, 0.8292, 0.9991], ["Se", 0.8343, 0.8314, 0.128], ["Mo", 0.3344, 0.4966, 0.0646], ["Se", 0.9963, 0.1636, 0.9988], ["Se", 0.9999, 0.1628, 0.1276], ["Mo", 0.4998, 0.829, 0.0621], ["Se", 0.1649, 0.4948, 0.0023], ["Se", 0.1651, 0.4978, 0.1285], ["Mo", 0.4991, 0.3303, 0.0633], ["Se", 0.165, 0.9972, 0.997], ["Se", 0.1675, 0.0013, 0.1232], ["Mo", 0.6656, 0.6636, 0.0644], ["Se", 0.3344, 0.3333, 0.9982], ["Se", 0.332, 0.3284, 0.128], ["Mo", 0.8322, 0.9968, 0.0637], ["Se", 0.4994, 0.6615, 0.9994], ["Se", 0.4991, 0.6654, 0.1287], ["Mo", 0.6648, 0.1636, 0.0632], ["Se", 0.3314, 0.8273, 0.9972], ["Se", 0.3353, 0.8306, 0.1241], ["Mo", 0.8328, 0.4984, 0.0637], ["Se", 0.5017, 0.1663, 0.9977], ["Se", 0.4973, 0.1617, 0.1271], ["Mo", 0.9986, 0.8304, 0.0625], ["Se", 0.6665, 0.4982, 0.9994], ["Se", 0.6657, 0.4961, 0.1282], ["Mo", 0.9973, 0.3284, 0.0645], ["Se", 0.6663, 0.9971, 0.9989], ["Se", 0.6637, 0.9959, 0.1274], ["O", 0.994, 0.0862, 0.7299], ["La", 0.881, 0.1237, 0.4275], ["O", 0.9795, 0.3052, 0.3641], ["O", 0.8074, 0.0893, 0.2549], ["O", 0.8394, 0.2853, 0.4646], ["La", 0.5493, 0.4706, 0.3891], ["O", 0.2652, 0.4887, 0.7927], ["O", 0.0367, 0.2371, 0.6203], ["La", 0.6135, 0.2708, 0.6497], ["La", 0.2193, 0.4292, 0.3923], ["O", 0.4397, 0.6367, 0.3666], ["O", 0.6203, 0.5216, 0.5176], ["La", 0.4318, 0.6593, 0.4948], ["O", 0.2776, 0.2627, 0.7422], ["Y", 0.4355, 0.6348, 0.2828], ["La", 0.9879, 0.6624, 0.6245], ["O", 0.7186, 0.1968, 0.7133], ["O", 0.1825, 0.083, 0.6341], ["O", 0.1803, 0.6782, 0.6697], ["N", 0.2893, 0.4476, 0.5603], ["O", 0.8907, 0.0642, 0.5283], ["O", 0.6382, 0.8173, 0.2848], ["La", 0.8382, 0.3746, 0.7743], ["O", 0.3476, 0.8034, 0.5371], ["N", 0.5633, 0.9978, 0.3623], ["La", 0.9933, 0.282, 0.2745], ["O", 0.6842, 0.3697, 0.3528], ["La", 0.8982, 0.4485, 0.3911], ["La", 0.655, 0.3788, 0.2646], ["N", 0.8989, 0.4298, 0.2592], ["La", 0.6995, 0.3491, 0.5068], ["O", 0.0957, 0.2738, 0.8712], ["Y", 0.2269, 0.0019, 0.2893], ["O", 0.884, 0.56, 0.4732], ["O", 0.7622, 0.9179, 0.8752], ["O", 0.0308, 0.3805, 0.7301], ["Y", 0.1074, 0.2779, 0.7806], ["La", 0.5705, 0.9839, 0.2721], ["O", 0.4427, 0.8155, 0.7419], ["O", 0.0743, 0.5477, 0.5631], ["O", 0.042, 0.8601, 0.457], ["La", 0.0541, 0.3279, 0.5382], ["O", 0.8266, 0.7477, 0.5802], ["La", 0.8062, 0.7256, 0.4895], ["O", 0.2367, 0.4362, 0.2909], ["N", 0.3486, 0.7708, 0.2866], ["La", 0.6697, 0.9773, 0.5548], ["La", 0.7859, 0.1458, 0.882], ["Y", 0.8622, 0.9524, 0.7945], ["Y", 0.3251, 0.3042, 0.2852], ["N", 0.1254, 0.1244, 0.2569], ["La", 0.2775, 0.321, 0.6442], ["La", 0.2134, 0.5263, 0.8819], ["N", 0.7338, 0.6743, 0.4003], ["O", 0.5215, 0.2761, 0.4488], ["O", 0.649, 0.8453, 0.4746], ["O", 0.6691, 0.4431, 0.7623], ["Y", 0.5038, 0.1549, 0.372], ["O", 0.059, 0.5827, 0.8901], ["O", 0.5914, 0.0208, 0.8369], ["La", 0.8795, 0.932, 0.2689], ["O", 0.7653, 0.5135, 0.6524], ["La", 0.8325, 0.6683, 0.7419], ["La", 0.5872, 0.795, 0.6865], ["N", 0.4555, 0.551, 0.6828], ["Y", 0.3994, 0.3459, 0.5176], ["N", 0.0774, 0.6508, 0.3577], ["La", 0.6598, 0.8321, 0.3801], ["O", 0.5285, 0.484, 0.2861], ["O", 0.268, 0.1259, 0.5151], ["O", 0.9777, 0.8227, 0.68], ["O", 0.8369, 0.3641, 0.8653], ["O", 0.9817, 0.8566, 0.7983], ["O", 0.3958, 0.467, 0.451], ["O", 0.3003, 0.2729, 0.3666], ["N", 0.2242, 0.8825, 0.2205], ["O", 0.65, 0.1765, 0.573], ["N", 0.4572, 0.1779, 0.2852], ["La", 0.1241, 0.7118, 0.4962], ["O", 0.2682, 0.9508, 0.7865], ["La", 0.1027, 0.6624, 0.2662], ["La", 0.6106, 0.5702, 0.6078], ["O", 0.2374, 0.6124, 0.4474], ["La", 0.3211, 0.7904, 0.3747], ["O", 0.1, 0.2449, 0.4534], ["N", 0.6835, 0.7686, 0.7643], ["O", 0.2869, 0.7203, 0.8314], ["O", 0.8781, 0.1622, 0.8039], ["O", 0.0127, 0.8196, 0.284], ["N", 0.466, 0.3212, 0.5998], ["Y", 0.202, 0.6176, 0.7474], ["O", 0.4108, 0.071, 0.6779], ["La", 0.1832, 0.0876, 0.4341], ["La", 0.4788, 0.0314, 0.758], ["La", 0.5229, 0.794, 0.828], ["O", 0.0106, 0.6151, 0.7739], ["O", 0.4606, 0.5804, 0.8701], ["La", 0.1615, 0.008, 0.723], ["La", 0.2953, 0.6431, 0.6057], ["N", 0.9047, 0.968, 0.3621], ["O", 0.7721, 0.9853, 0.6396], ["La", 0.9655, 0.9729, 0.6016], ["La", 0.9586, 0.7804, 0.3721], ["La", 0.4661, 0.4709, 0.7654], ["O", 0.5409, 0.7497, 0.5892], ["Y", 0.8937, 0.1754, 0.6844], ["O", 0.1147, 0.8409, 0.5699], ["O", 0.2773, 0.9876, 0.3738], ["La", 0.1172, 0.7762, 0.8436], ["La", 0.3184, 0.0299, 0.5847], ["H", 0.3125, 0.9199, 0.2012], ["H", 0.159, 0.8916, 0.1964], ["H", 0.8883, 0.4126, 0.2195], ["H", 0.1321, 0.1173, 0.2172], ["H", 0.7788, 0.8732, 0.9036], ["H", 0.5109, 0.578, 0.8997], ["H", 0.131, 0.2375, 0.8965], ["H", 0.9143, 0.4512, 0.8795]]}, "structure_after_r2scan": {"lattice_angstrom": [[11.46, 0.0, 0.0], [-5.73, 9.924, 0.0], [0.0, 0.0, 25.705]], "sites_fractional": [["Mo", 0.0989, 0.6085, 0.0609], ["Se", 0.7664, 0.276, 0.9979], ["Se", 0.7645, 0.2737, 0.1265], ["Mo", 0.2675, 0.9399, 0.0597], ["Se", 0.9332, 0.6068, 0.9956], ["Se", 0.9347, 0.6106, 0.1267], ["Mo", 0.1011, 0.1104, 0.0598], ["Se", 0.7647, 0.7734, 0.9965], ["Se", 0.7676, 0.7748, 0.1261], ["Mo", 0.2661, 0.4405, 0.0621], ["Se", 0.9327, 0.108, 0.9969], ["Se", 0.9351, 0.1069, 0.1263], ["Mo", 0.4336, 0.7748, 0.0608], ["Se", 0.0972, 0.4395, 0.9985], ["Se", 0.0993, 0.4416, 0.127], ["Mo", 0.4345, 0.2756, 0.0606], ["Se", 0.0995, 0.9406, 0.9951], ["Se", 0.0978, 0.9416, 0.1225], ["Mo", 0.5999, 0.6072, 0.0618], ["Se", 0.269, 0.2774, 0.996], ["Se", 0.2676, 0.2743, 0.1256], ["Mo", 0.7672, 0.9416, 0.0614], ["Se", 0.4323, 0.607, 0.9977], ["Se", 0.4331, 0.6087, 0.1267], ["Mo", 0.5994, 0.1072, 0.061], ["Se", 0.2664, 0.7723, 0.9954], ["Se", 0.2671, 0.773, 0.1244], ["Mo", 0.7679, 0.4438, 0.062], ["Se", 0.4345, 0.1085, 0.9957], ["Se", 0.4331, 0.1082, 0.1246], ["Mo", 0.9314, 0.7724, 0.0601], ["Se", 0.6021, 0.4428, 0.9967], ["Se", 0.5996, 0.4407, 0.1265], ["Mo", 0.932, 0.2726, 0.0625], ["Se", 0.6009, 0.9416, 0.9961], ["Se", 0.5997, 0.941, 0.126], ["O", 0.0189, 0.1037, 0.7309], ["La", 0.9011, 0.139, 0.4333], ["O", 0.9928, 0.3206, 0.3683], ["O", 0.8229, 0.1064, 0.2496], ["O", 0.8485, 0.2942, 0.4677], ["La", 0.5669, 0.4876, 0.3923], ["O", 0.2859, 0.5026, 0.7966], ["O", 0.0589, 0.2611, 0.6228], ["La", 0.6349, 0.294, 0.6526], ["La", 0.2347, 0.4455, 0.3941], ["O", 0.4551, 0.6567, 0.3665], ["O", 0.6344, 0.5413, 0.5145], ["La", 0.4537, 0.6835, 0.4935], ["O", 0.3014, 0.2814, 0.7447], ["Y", 0.4491, 0.6474, 0.2831], ["La", 0.0111, 0.6808, 0.6262], ["O", 0.743, 0.2172, 0.715], ["O", 0.2076, 0.1042, 0.6365], ["O", 0.2001, 0.6898, 0.6717], ["N", 0.3103, 0.4696, 0.5625], ["O", 0.9122, 0.0845, 0.5298], ["O", 0.6511, 0.8314, 0.2822], ["La", 0.8619, 0.3899, 0.7777], ["O", 0.3692, 0.8266, 0.5374], ["N", 0.5695, 0.0087, 0.3581], ["La", 0.0053, 0.2951, 0.2792], ["O", 0.6982, 0.3833, 0.3531], ["La", 0.9124, 0.4651, 0.3949], ["La", 0.6718, 0.3988, 0.2662], ["N", 0.916, 0.4414, 0.2498], ["La", 0.7069, 0.3594, 0.5085], ["O", 0.112, 0.2831, 0.8746], ["Y", 0.2424, 0.0152, 0.2864], ["O", 0.8996, 0.5762, 0.4737], ["O", 0.7885, 0.9296, 0.8762], ["O", 0.054, 0.397, 0.7335], ["Y", 0.1305, 0.2928, 0.7829], ["La", 0.5821, 0.9968, 0.2694], ["O", 0.4651, 0.8329, 0.7444], ["O", 0.0946, 0.5684, 0.5641], ["O", 0.0609, 0.882, 0.4552], ["La", 0.0749, 0.3494, 0.5407], ["O", 0.8476, 0.7655, 0.5796], ["La", 0.8242, 0.7459, 0.4889], ["O", 0.2493, 0.449, 0.2919], ["N", 0.358, 0.7825, 0.2842], ["La", 0.6913, 0.9975, 0.5573], ["La", 0.8184, 0.1588, 0.8829], ["Y", 0.8852, 0.9661, 0.794], ["Y", 0.34, 0.3189, 0.2863], ["N", 0.1421, 0.14, 0.2552], ["La", 0.2985, 0.3404, 0.6462], ["La", 0.234, 0.5427, 0.8836], ["N", 0.7534, 0.697, 0.3973], ["O", 0.5292, 0.2836, 0.4486], ["O", 0.6733, 0.8704, 0.4736], ["O", 0.6931, 0.4567, 0.7661], ["Y", 0.5154, 0.1697, 0.37], ["O", 0.0925, 0.616, 0.9003], ["O", 0.6208, 0.039, 0.8393], ["La", 0.8915, 0.9456, 0.2659], ["O", 0.7858, 0.5351, 0.6546], ["La", 0.8528, 0.6823, 0.7422], ["La", 0.6078, 0.8106, 0.6878], ["N", 0.4787, 0.568, 0.6854], ["Y", 0.413, 0.3656, 0.5198], ["N", 0.0867, 0.6614, 0.3525], ["La", 0.6756, 0.8532, 0.3785], ["O", 0.5408, 0.4994, 0.284], ["O", 0.2851, 0.1448, 0.5191], ["O", 0.0007, 0.8408, 0.6818], ["O", 0.8882, 0.3852, 0.8704], ["O", 0.0027, 0.8704, 0.7998], ["O", 0.4118, 0.4875, 0.4523], ["O", 0.3246, 0.2936, 0.3679], ["N", 0.2543, 0.9056, 0.2157], ["O", 0.6561, 0.1881, 0.5747], ["N", 0.4715, 0.1954, 0.2834], ["La", 0.144, 0.733, 0.4981], ["O", 0.2963, 0.9745, 0.7901], ["La", 0.1118, 0.6752, 0.2623], ["La", 0.6311, 0.5908, 0.6067], ["O", 0.2499, 0.63, 0.4474], ["La", 0.3306, 0.8018, 0.3721], ["O", 0.1222, 0.2617, 0.4558], ["N", 0.704, 0.7838, 0.7655], ["O", 0.3067, 0.732, 0.8331], ["O", 0.9006, 0.1759, 0.8042], ["O", 0.028, 0.835, 0.2793], ["N", 0.4915, 0.3418, 0.5998], ["Y", 0.2237, 0.6308, 0.749], ["O", 0.4328, 0.0921, 0.6811], ["La", 0.2126, 0.1103, 0.4368], ["La", 0.5058, 0.0516, 0.7595], ["La", 0.5466, 0.8106, 0.8285], ["O", 0.0335, 0.6283, 0.7772], ["O", 0.484, 0.598, 0.8726], ["La", 0.188, 0.0281, 0.7238], ["La", 0.3183, 0.6638, 0.606], ["N", 0.9178, 0.9858, 0.3571], ["O", 0.7945, 0.0029, 0.6415], ["La", 0.9921, 0.9902, 0.6018], ["La", 0.9817, 0.8032, 0.3701], ["La", 0.4897, 0.4886, 0.7676], ["O", 0.5631, 0.77, 0.5887], ["Y", 0.9157, 0.1916, 0.6863], ["O", 0.1365, 0.8609, 0.572], ["O", 0.2874, 0.0013, 0.3704], ["La", 0.142, 0.7976, 0.8434], ["La", 0.3477, 0.0524, 0.5866], ["H", 0.3491, 0.9373, 0.2025], ["H", 0.2138, 0.9474, 0.192], ["H", 0.8755, 0.3793, 0.2179], ["H", 0.1402, 0.1305, 0.2152], ["H", 0.8006, 0.8703, 0.8993], ["H", 0.5434, 0.5972, 0.899], ["H", 0.1599, 0.2539, 0.8971], ["H", 0.9538, 0.4768, 0.8848]]}, "definitions": "The barrier for holes is the channel's valence edge less the insulator's, and that for electrons is the insulator's conduction edge less the channel's. By our own rule, the glass's valence edge passes over one filled level for every 20 anions, which in oxides usually puts it 0.2 to 0.7 eV under the highest, and with nitrogen can put it further. Its conduction edge passes over up to as many empty levels that are spread over fewer than ten atoms.", "notes_on_the_results": {"why_null": "Most of this design's stacks have no gap, so charge can cross their interfaces and pin the line-up. The mean barriers are left null, as are those of each stack with no gap."}, "run_times": ["r²SCAN and HSE06 on the channel in our DFT code, 2 runs (3 to 12 atoms): 10 to 58 s each on 16 vCPUs (AMD EPYC).", "melt, quench and vibrations of the glass with PET-MAD, 6 runs (92 atoms): 670 to 2,050 s each on 4 vCPUs (AMD EPYC, Intel Xeon).", "r²SCAN relaxation of the glass in our DFT code, 6 runs (92 atoms): 387 to 1,083 s each on 16 vCPUs (AMD EPYC, Intel Xeon).", "levels of the glass in our DFT code, once with HSE06 and twice with dielectric-dependent PBE0, 6 runs (92 atoms): 293 to 588 s each on 16 vCPUs (AMD EPYC, Intel Xeon).", "melt and quench of the film with PET-MAD, 16 runs (118 atoms): 1,355 to 2,340 s each on 4 vCPUs (AMD EPYC).", "relaxation of the sheet on the film with PET-MAD and D3, 16 runs (154 atoms): 227 to 676 s each on 4 vCPUs (AMD EPYC, Intel Xeon).", "r²SCAN+rVV10 relaxation of the stack in our DFT code, 16 runs (154 atoms): 108 to 465 s each on 16 vCPUs (AMD EPYC, Intel Xeon)."]}